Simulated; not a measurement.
{"material": "Al₀.₁₈₇₅Ga₀.₈₁₂₅N/In₀.₃₁₂₅Al₀.₆₈₇₅N on GaN(10−10)", "family": "junctions of wurtzite nitrides and oxides", "design": {"substrate": "GaN", "face": "10-10", "first": "Al0.1875Ga0.8125N", "second": "In0.3125Al0.6875N"}, "junction": "Al₀.₁₈₇₅Ga₀.₈₁₂₅N/In₀.₃₁₂₅Al₀.₆₈₇₅N on GaN(10−10)", "substrate": "GaN", "face": "10-10", "method": "VASP 6.6.1, with our DFT code for larger cells. Each layer is strained to the substrate's lattice and relaxed in r²SCAN+rVV10. Its band edges are HSE06's, plus the shift that spin–orbit coupling gives the valence edge in r²SCAN. A superlattice of the two, relaxed in r²SCAN, lines them up. An alloy's conduction edge is the centre of its lowest unfolded valley. For the second layer, our DFT code then relaxed the small cell and several random ones of 256 atoms in r²SCAN+rVV10, under the same strain, and calculated their levels in HSE06. The random cells' mean edges take the place of the small cell's. They are lined up with that cell by the mean potential at their atoms. The two programs' energies are matched at the small cell's highest filled and lowest empty levels, and our DFT code's unfolded weights are scaled to match VASP's in the small cell. The superlattice, the spin–orbit shift and the structures that are shown are the small cell's.", "check_against_measurements": {"summary": "Against ten measured wurtzite junctions, all with GaN or ZnO as one side, changes in the barrier for holes were worse than predicting none. That comes from ScAlN on GaN, which missed a second-hand value (Jin et al., 2020, as quoted by Lonergan et al., 2026) by 0.79 eV. Our DFT code gives the same barrier within 0.01, and the cause is unchecked. Scandium was left out of these rules after that was seen. The other nine missed by 0.07 on average, where their measured barriers average only 0.11 and none is over 0.25, so they miss the bar too. Of four barriers for electrons, two came out at about half the measured value, and one at over twice it. Larger barriers are unchecked, and the gaps weren't scored.", "properties": {"barrier for electrons": {"bar": "missed, with only four measured junctions against the six needed, which were 0.18 eV off on barriers that average 0.33", "least_change_taken_as_resolved": "0.35 eV"}, "barrier for holes": {"bar": "missed, with an error in a change of 0.25 eV, or 0.09 without one junction with scandium, where predicting no change has 0.17 and the bar is half of that", "least_change_taken_as_resolved": "0.35 eV"}}, "failed": {"barrier for holes, counting one junction with scandium, which was then left out of the family": "an error in a change of 0.25 eV, against a bar of 0.09 and 0.17 for predicting no change"}}, "limits": "The atoms are at rest and the interfaces abrupt. Each layer is taken as coherent and uniform, whether or not it could be grown so. This method's gaps are mostly too small, by up to about 0.3 eV in cubic III–V compounds, 0.5 in cubic II–VI ones and 0.9 in ZnO, so it can close a narrow gap that is really open. In the second layer, the small cell lines indium up in a chain, which tends to lift and split its top valence levels. That is why the edges are from larger cells. The splitting and the structures that are shown, the superlattice's too, have the chain, and aren't the random alloy's. The random cells' standard errors are only from the scatter between them, and their edges aren't known to have converged with their size. In the second layer, the highest level of some random cells is a tail state with little of Γ's weight, and their band itself lies lower. The alloy of the first layer has only its small cell. An alloy's small cell can split its top valence bands without any strain, which lifts its valence edge. The small cell also mixes the valleys, so the conduction edge can lie 0.3 eV or more above the cell's lowest level, and is then uncertain by about 0.1. The check against measurements was made without the larger cells, so it doesn't test that step.", "definition": "A barrier is the step in energy that a carrier meets in passing from the first layer into the second, as the mean of the superlattice's two interfaces. For electrons it is the second layer's conduction edge less the first's, and for holes the first layer's valence edge less the second's.", "barriers_eV": {"HSE06": {"electrons": -0.375, "holes": 0.098}, "HSE06 with spin–orbit coupling": {"electrons": -0.375, "holes": 0.101}}, "alignment_as_calculated": "of type II, with electrons in the second layer and holes in the first, whose edges lie 3.13 eV apart, though its smaller barrier is near enough to zero for the method's error to change the type", "first_layer": {"material": "Al0.1875Ga0.8125N", "cell": "one special quasirandom structure of 32 atoms", "unstrained_a_by_Vegards_law_A": 3.167, "mean_strain_in_plane_percent": 0.62, "strain_along_growth_axis_percent": -0.4, "mean_tensile_stress_in_plane_GPa": 2.4, "mean_bond_lengths_A": {"Al–N": 1.901, "Ga–N": 1.951}, "band_gap_eV": {"HSE06": 3.503, "HSE06 with spin–orbit coupling": 3.503}, "HSE06_valleys_above_conduction_edge_eV": {"Γ": [0.0], "U": [1.94, 1.92, 1.94], "K": [2.7], "M": [2.94, 2.83, 2.94]}, "r2SCAN_splitting_of_top_two_valence_bands_by_strain_and_the_cells_low_symmetry_eV": 0.045, "structure_before_relaxing": {"cell_A": [[10.362, 0.0, 0.0], [0.0, 6.364, 0.0], [0.0, -3.182, 5.465]], "symbols": ["Al", "N", "Ga", "N", "Ga", "N", "Ga", "N", "Al", "N", "Ga", "N", "Ga", "N", "Al", "N", "Ga", "N", "Ga", "N", "Ga", "N", "Ga", "N", "Ga", "N", "Ga", "N", "Ga", "N", "Ga", "N"], "positions_A": [[1.295, 0.0, 1.822], [3.238, 0.0, 1.822], [3.886, 1.591, 0.911], [0.648, 1.591, 0.911], [1.295, -1.591, 4.554], [3.238, -1.591, 4.554], [3.886, 0.0, 3.643], [0.648, 0.0, 3.643], [1.295, 3.182, 1.822], [3.238, 3.182, 1.822], [3.886, 4.773, 0.911], [0.648, 4.773, 0.911], [1.295, 1.591, 4.554], [3.238, 1.591, 4.554], [3.886, 3.182, 3.643], [0.648, 3.182, 3.643], [6.476, 0.0, 1.822], [8.419, 0.0, 1.822], [9.067, 1.591, 0.911], [5.829, 1.591, 0.911], [6.476, -1.591, 4.554], [8.419, -1.591, 4.554], [9.067, 0.0, 3.643], [5.829, 0.0, 3.643], [6.476, 3.182, 1.822], [8.419, 3.182, 1.822], [9.067, 4.773, 0.911], [5.829, 4.773, 0.911], [6.476, 1.591, 4.554], [8.419, 1.591, 4.554], [9.067, 3.182, 3.643], [5.829, 3.182, 3.643]]}, "structure_after_relaxing": {"cell_A": [[10.362, 0.0, 0.0], [0.0, 6.364, 0.0], [0.0, -3.182, 5.463]], "symbols": ["Al", "N", "Ga", "N", "Ga", "N", "Ga", "N", "Al", "N", "Ga", "N", "Ga", "N", "Al", "N", "Ga", "N", "Ga", "N", "Ga", "N", "Ga", "N", "Ga", "N", "Ga", "N", "Ga", "N", "Ga", "N"], "positions_A": [[1.288, -0.0, 1.819], [3.183, -0.0, 1.817], [3.862, 1.591, 0.918], [0.695, 1.594, 0.954], [1.302, -1.594, 4.55], [3.261, -1.626, 4.528], [3.874, 0.0, 3.638], [0.672, 0.0, 3.609], [1.299, 3.182, 1.821], [3.204, 3.182, 1.857], [3.862, 4.773, 0.918], [0.695, 4.77, 0.954], [1.302, 1.594, 4.55], [3.261, 1.626, 4.528], [3.868, 3.182, 3.636], [0.668, 3.182, 3.606], [6.475, 0.0, 1.818], [8.43, -0.0, 1.813], [9.086, 1.593, 0.915], [5.82, 1.591, 0.918], [6.463, -1.598, 4.55], [8.427, -1.593, 4.551], [9.073, -0.0, 3.644], [5.83, 0.0, 3.645], [6.465, 3.182, 1.825], [8.421, 3.182, 1.816], [9.086, 4.771, 0.915], [5.82, 4.773, 0.918], [6.463, 1.598, 4.55], [8.427, 1.593, 4.551], [9.076, 3.182, 3.641], [5.772, 3.182, 3.644]]}}, "second_layer": {"material": "In0.3125Al0.6875N", "cell": "one special quasirandom structure of 32 atoms, and 12 random cells of 256 for its edges", "unstrained_a_by_Vegards_law_A": 3.24, "mean_strain_in_plane_percent": -1.1, "strain_along_growth_axis_percent": 0.75, "mean_tensile_stress_in_plane_GPa": -4.8, "mean_bond_lengths_A": {"Al–N": 1.909, "In–N": 2.101}, "band_gap_eV": {"HSE06": 3.226, "HSE06 with spin–orbit coupling": 3.229}, "standard_errors_of_the_random_cells_mean_eV": {"valence_edge": 0.024, "conduction_edge": 0.009, "gap": 0.027}, "small_cells_HSE06_valleys_above_its_own_conduction_edge_eV": {"Γ": [0.0], "U": [2.01, 2.07, 2.02], "K": [2.66], "M": [2.78, 2.97, 2.82]}, "small_cells_r2SCAN_splitting_of_top_two_valence_bands_by_strain_and_its_low_symmetry_eV": 0.108, "small_cells_own_highest_level_above_the_valence_edge_eV": 0.216, "structure_before_relaxing": {"cell_A": [[10.362, 0.0, 0.0], [0.0, 6.364, 0.0], [0.0, -3.182, 5.649]], "symbols": ["In", "N", "Al", "N", "In", "N", "Al", "N", "Al", "N", "In", "N", "In", "N", "Al", "N", "In", "N", "Al", "N", "Al", "N", "Al", "N", "Al", "N", "Al", "N", "Al", "N", "Al", "N"], "positions_A": [[1.295, 0.0, 1.883], [3.238, 0.0, 1.883], [3.886, 1.591, 0.942], [0.648, 1.591, 0.942], [1.295, -1.591, 4.708], [3.238, -1.591, 4.708], [3.886, 0.0, 3.766], [0.648, 0.0, 3.766], [1.295, 3.182, 1.883], [3.238, 3.182, 1.883], [3.886, 4.773, 0.942], [0.648, 4.773, 0.942], [1.295, 1.591, 4.708], [3.238, 1.591, 4.708], [3.886, 3.182, 3.766], [0.648, 3.182, 3.766], [6.476, 0.0, 1.883], [8.419, 0.0, 1.883], [9.067, 1.591, 0.942], [5.829, 1.591, 0.942], [6.476, -1.591, 4.708], [8.419, -1.591, 4.708], [9.067, 0.0, 3.766], [5.829, 0.0, 3.766], [6.476, 3.182, 1.883], [8.419, 3.182, 1.883], [9.067, 4.773, 0.942], [5.829, 4.773, 0.942], [6.476, 1.591, 4.708], [8.419, 1.591, 4.708], [9.067, 3.182, 3.766], [5.829, 3.182, 3.766]]}, "structure_after_relaxing": {"cell_A": [[10.362, 0.0, 0.0], [0.0, 6.364, 0.0], [0.0, -3.182, 5.654]], "symbols": ["In", "N", "Al", "N", "In", "N", "Al", "N", "Al", "N", "In", "N", "In", "N", "Al", "N", "In", "N", "Al", "N", "Al", "N", "Al", "N", "Al", "N", "Al", "N", "Al", "N", "Al", "N"], "positions_A": [[1.258, 0.011, 1.918], [3.43, 0.122, 1.986], [3.92, 1.626, 0.961], [0.518, 1.72, 0.982], [1.318, -1.622, 4.718], [3.467, -1.603, 4.721], [3.989, 0.007, 3.79], [0.427, -0.027, 3.794], [1.205, 3.161, 1.9], [3.142, 3.048, 1.988], [3.917, 4.721, 0.935], [0.54, 4.636, 1.001], [1.249, 1.614, 4.698], [3.378, 1.598, 4.557], [3.962, 3.17, 3.733], [0.458, 3.198, 3.592], [6.49, 0.044, 1.899], [8.608, -0.001, 1.885], [9.016, 1.613, 0.934], [5.797, 1.751, 0.865], [6.449, -1.579, 4.731], [8.364, -1.606, 4.735], [8.966, -0.014, 3.786], [5.861, 0.014, 3.916], [6.512, 3.181, 1.872], [8.387, 3.163, 1.891], [9.006, 4.736, 0.94], [6.025, 4.657, 0.849], [6.517, 1.598, 4.703], [8.417, 1.599, 4.712], [8.952, 3.187, 3.743], [5.888, 3.188, 3.731]]}}, "superlattice_before_relaxing": {"cell_A": [[10.362, 0.0, 0.0], [0.0, 6.364, 0.0], [0.0, 0.0, 22.235]], "symbols": ["Al", "N", "Ga", "N", "Ga", "N", "Ga", "N", "Al", "N", "Ga", "N", "Ga", "N", "Al", "N", "Ga", "N", "Ga", "N", "Ga", "N", "Ga", "N", "Ga", "N", "Ga", "N", "Ga", "N", "Ga", "N", "Al", "N", "Ga", "N", "Ga", "N", "Ga", "N", "Al", "N", "Ga", "N", "Ga", "N", "Al", "N", "Ga", "N", "Ga", "N", "Ga", "N", "Ga", "N", "Ga", "N", "Ga", "N", "Ga", "N", "Ga", "N", "In", "N", "Al", "N", "In", "N", "Al", "N", "Al", "N", "In", "N", "In", "N", "Al", "N", "In", "N", "Al", "N", "Al", "N", "Al", "N", "Al", "N", "Al", "N", "Al", "N", "Al", "N", "In", "N", "Al", "N", "In", "N", "Al", "N", "Al", "N", "In", "N", "In", "N", "Al", "N", "In", "N", "Al", "N", "Al", "N", "Al", "N", "Al", "N", "Al", "N", "Al", "N", "Al", "N"], "positions_A": [[1.288, -0.0, 1.819], [3.183, 6.364, 1.817], [3.862, 1.591, 0.918], [0.695, 1.594, 0.954], [1.302, 4.77, 4.55], [3.261, 4.738, 4.528], [3.874, 0.0, 3.638], [0.672, 0.0, 3.609], [1.299, 3.182, 1.821], [3.204, 3.182, 1.857], [3.862, 4.773, 0.918], [0.695, 4.77, 0.954], [1.302, 1.594, 4.55], [3.261, 1.626, 4.528], [3.868, 3.182, 3.636], [0.668, 3.182, 3.606], [6.475, -0.0, 1.818], [8.43, -0.0, 1.813], [9.086, 1.593, 0.915], [5.82, 1.591, 0.918], [6.463, 4.766, 4.55], [8.427, 4.771, 4.551], [9.073, 6.364, 3.644], [5.83, 0.0, 3.645], [6.465, 3.182, 1.825], [8.421, 3.182, 1.816], [9.086, 4.771, 0.915], [5.82, 4.773, 0.918], [6.463, 1.598, 4.55], [8.427, 1.593, 4.551], [9.076, 3.182, 3.641], [5.772, 3.182, 3.644], [1.288, 3.182, 7.282], [3.183, 3.182, 7.28], [3.862, 4.773, 6.381], [0.695, 4.776, 6.417], [1.302, 1.588, 10.013], [3.261, 1.556, 9.991], [3.874, 3.182, 9.101], [0.672, 3.182, 9.073], [1.299, -0.0, 7.284], [3.204, 0.0, 7.32], [3.862, 1.591, 6.381], [0.695, 1.588, 6.417], [1.302, 4.776, 10.013], [3.261, 4.808, 9.991], [3.868, 0.0, 9.099], [0.668, 0.0, 9.069], [6.475, 3.182, 7.281], [8.43, 3.182, 7.277], [9.086, 4.775, 6.378], [5.82, 4.773, 6.381], [6.463, 1.584, 10.013], [8.427, 1.589, 10.014], [9.073, 3.182, 9.107], [5.83, 3.182, 9.108], [6.465, 0.0, 7.288], [8.421, 0.0, 7.279], [9.086, 1.589, 6.378], [5.82, 1.591, 6.381], [6.463, 4.78, 10.013], [8.427, 4.775, 10.014], [9.076, 6.364, 9.105], [5.772, -0.0, 9.107], [1.258, 0.011, 12.844], [3.43, 0.122, 12.913], [3.92, 1.626, 11.888], [0.518, 1.72, 11.909], [1.318, 4.742, 15.645], [3.467, 4.761, 15.648], [3.989, 0.007, 14.716], [0.427, 6.337, 14.721], [1.205, 3.161, 12.826], [3.142, 3.048, 12.915], [3.917, 4.721, 11.861], [0.54, 4.636, 11.927], [1.249, 1.614, 15.624], [3.378, 1.598, 15.484], [3.962, 3.17, 14.66], [0.458, 3.198, 14.518], [6.49, 0.044, 12.825], [8.608, 6.363, 12.811], [9.016, 1.613, 11.861], [5.797, 1.751, 11.792], [6.449, 4.785, 15.657], [8.364, 4.758, 15.661], [8.966, 6.35, 14.713], [5.861, 0.014, 14.842], [6.512, 3.181, 12.798], [8.387, 3.163, 12.817], [9.006, 4.736, 11.867], [6.025, 4.657, 11.775], [6.517, 1.598, 15.63], [8.417, 1.599, 15.639], [8.952, 3.187, 14.669], [5.888, 3.188, 14.658], [1.258, 3.193, 18.498], [3.43, 3.304, 18.567], [3.92, 4.808, 17.542], [0.518, 4.902, 17.563], [1.318, 1.56, 21.299], [3.467, 1.579, 21.302], [3.989, 3.189, 20.37], [0.427, 3.155, 20.375], [1.205, 6.343, 18.48], [3.142, 6.23, 18.569], [3.917, 1.539, 17.516], [0.54, 1.454, 17.581], [1.249, 4.796, 21.278], [3.378, 4.78, 21.138], [3.962, 6.352, 20.314], [0.458, 0.016, 20.172], [6.49, 3.226, 18.479], [8.608, 3.181, 18.466], [9.016, 4.795, 17.515], [5.797, 4.933, 17.446], [6.449, 1.603, 21.311], [8.364, 1.576, 21.315], [8.966, 3.168, 20.367], [5.861, 3.196, 20.496], [6.512, 6.363, 18.452], [8.387, 6.345, 18.471], [9.006, 1.554, 17.521], [6.025, 1.475, 17.429], [6.517, 4.78, 21.284], [8.417, 4.781, 21.293], [8.952, 0.005, 20.323], [5.888, 0.006, 20.312]]}, "superlattice_after_relaxing": {"cell_A": [[10.362, 0.0, 0.0], [0.0, 6.364, 0.0], [0.0, 0.0, 22.235]], "symbols": ["Al", "N", "Ga", "N", "Ga", "N", "Ga", "N", "Al", "N", "Ga", "N", "Ga", "N", "Al", "N", "Ga", "N", "Ga", "N", "Ga", "N", "Ga", "N", "Ga", "N", "Ga", "N", "Ga", "N", "Ga", "N", "Al", "N", "Ga", "N", "Ga", "N", "Ga", "N", "Al", "N", "Ga", "N", "Ga", "N", "Al", "N", "Ga", "N", "Ga", "N", "Ga", "N", "Ga", "N", "Ga", "N", "Ga", "N", "Ga", "N", "Ga", "N", "In", "N", "Al", "N", "In", "N", "Al", "N", "Al", "N", "In", "N", "In", "N", "Al", "N", "In", "N", "Al", "N", "Al", "N", "Al", "N", "Al", "N", "Al", "N", "Al", "N", "Al", "N", "In", "N", "Al", "N", "In", "N", "Al", "N", "Al", "N", "In", "N", "In", "N", "Al", "N", "In", "N", "Al", "N", "Al", "N", "Al", "N", "Al", "N", "Al", "N", "Al", "N", "Al", "N"], "positions_A": [[1.27, -0.001, 1.907], [3.183, 6.367, 1.779], [3.91, 1.586, 0.874], [0.638, 1.58, 1.109], [1.292, 4.77, 4.581], [3.255, 4.738, 4.517], [3.867, 0.001, 3.62], [0.664, -0.001, 3.675], [1.28, 3.179, 1.888], [3.208, 3.177, 1.82], [3.917, 4.774, 0.905], [0.634, 4.78, 1.117], [1.291, 1.593, 4.577], [3.254, 1.626, 4.506], [3.862, 3.181, 3.615], [0.66, 3.182, 3.659], [6.48, 0.001, 1.795], [8.421, -0.001, 1.794], [9.043, 1.587, 0.86], [5.865, 1.572, 0.832], [6.45, 4.768, 4.534], [8.414, 4.77, 4.553], [9.066, 6.363, 3.636], [5.82, 0.0, 3.617], [6.465, 3.179, 1.774], [8.41, 3.179, 1.786], [9.041, 4.773, 0.865], [5.871, 4.79, 0.842], [6.454, 1.597, 4.53], [8.414, 1.593, 4.548], [9.065, 3.182, 3.628], [5.766, 3.182, 3.604], [1.266, 3.177, 7.26], [3.166, 3.169, 7.263], [3.846, 4.778, 6.383], [0.68, 4.781, 6.433], [1.284, 1.616, 9.988], [3.261, 1.56, 10.103], [3.851, 3.165, 9.087], [0.639, 3.165, 9.015], [1.279, 0.007, 7.291], [3.191, 0.021, 7.317], [3.854, 1.592, 6.36], [0.673, 1.585, 6.422], [1.235, 4.751, 9.948], [3.184, 4.81, 9.872], [3.844, 0.025, 9.105], [0.642, 0.018, 9.066], [6.459, 3.183, 7.268], [8.41, 3.181, 7.303], [9.066, 4.778, 6.398], [5.805, 4.781, 6.373], [6.427, 1.624, 10.051], [8.394, 1.594, 10.121], [9.05, 3.17, 9.147], [5.808, 3.191, 9.087], [6.444, 0.005, 7.305], [8.401, 0.003, 7.317], [9.064, 1.588, 6.39], [5.81, 1.589, 6.366], [6.492, 4.763, 10.011], [8.448, 4.773, 10.097], [9.05, 6.378, 9.161], [5.757, 0.008, 9.148], [1.255, 0.012, 12.751], [3.41, 0.117, 12.952], [3.86, 1.63, 11.939], [0.566, 1.736, 11.766], [1.331, 4.74, 15.611], [3.479, 4.761, 15.662], [3.999, 0.008, 14.736], [0.457, 6.34, 14.661], [1.224, 3.166, 12.758], [3.132, 3.062, 12.955], [3.866, 4.728, 11.865], [0.597, 4.627, 11.769], [1.268, 1.617, 15.595], [3.397, 1.601, 15.513], [3.975, 3.173, 14.682], [0.467, 3.197, 14.46], [6.498, 0.044, 12.831], [8.633, 6.364, 12.828], [9.058, 1.622, 11.908], [5.741, 1.768, 11.872], [6.468, 4.784, 15.665], [8.388, 4.759, 15.658], [8.99, 6.351, 14.719], [5.878, 0.013, 14.856], [6.51, 3.178, 12.846], [8.399, 3.166, 12.84], [9.056, 4.732, 11.907], [5.97, 4.64, 11.855], [6.531, 1.595, 15.645], [8.44, 1.598, 15.642], [8.967, 3.186, 14.677], [5.904, 3.186, 14.692], [1.265, 3.198, 18.536], [3.438, 3.323, 18.587], [3.936, 4.805, 17.542], [0.543, 4.893, 17.545], [1.317, 1.535, 21.335], [3.451, 1.574, 21.189], [4.002, 3.202, 20.385], [0.455, 3.18, 20.451], [1.229, 6.334, 18.475], [3.157, 6.212, 18.572], [3.924, 1.546, 17.547], [0.573, 1.459, 17.575], [1.319, 4.818, 21.35], [3.45, 4.78, 21.252], [3.975, 6.33, 20.307], [0.486, -0.011, 20.177], [6.514, 3.223, 18.495], [8.64, 3.181, 18.448], [9.041, 4.791, 17.496], [5.818, 4.92, 17.448], [6.473, 1.56, 21.266], [8.384, 1.568, 21.206], [8.987, 3.178, 20.337], [5.873, 3.182, 20.518], [6.532, 6.356, 18.434], [8.411, 6.341, 18.436], [9.036, 1.554, 17.509], [6.037, 1.479, 17.441], [6.476, 4.798, 21.278], [8.384, 4.784, 21.212], [8.977, -0.01, 20.269], [5.894, -0.006, 20.27]]}, "run_times": ["r²SCAN+rVV10 relaxation of the 32-atom cell in our DFT code (32 atoms): 19 s on 16 vCPUs (Intel Xeon).", "HSE06 levels of the 32-atom cell in our DFT code (32 atoms): 49 s on 16 vCPUs (Intel Xeon).", "r²SCAN+rVV10 relaxation of a random cell of 256 atoms in our DFT code, 12 runs (256 atoms): 122 to 374 s each on 32 vCPUs (AMD EPYC, Intel Xeon).", "HSE06 levels of a random cell of 256 atoms in our DFT code, 6 runs (256 atoms): 95 to 264 s each on 32 vCPUs (AMD EPYC, Intel Xeon).", "HSE06 levels of a random cell of 256 atoms in our DFT code, 6 runs (256 atoms): 15 to 23 s each on one H100."]}